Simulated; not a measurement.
{"formula": "AuSb2", "space_group": "Pa-3", "property": "Mössbauer parameters", "of": {"nucleus": "121Sb"}, "method": {"name": "r²SCAN", "program": "dft", "known_error": "In our tests its isomer shifts missed 16 measured ones by 0.5 mm/s on average, and its quadrupole couplings missed 83 measured ones of various elements, three of them Sb's, by 10% in the median."}, "notes": ["The parameters are for atoms at rest. Velocities are for the γ ray of 37.13 keV. The coupling is eQVzz, for the ground level's tabulated quadrupole moment Q of −543 mb (Stone, IAEA, INDC(NDS)-0833, 2021).", "The isomer shift is against InSb, from the density at the nucleus by a straight line that is fitted to the measured shifts of 16 sites. In our tests that line put InSb itself at +0.47 mm/s, and not at zero. How well it ranks similar crystals hasn't been tested.", "Spin–orbit coupling is left out, which can move the gradients at and beside Au and Sb. In our tests it moved some heavy elements' by next to nothing, and Bi's in Bi₂Se₃ by over half."], "structure": {"cell": {"a": 6.734}, "sites": [["Au", "4a", 0, 0, 0], ["Sb", "8c", 0.3764, 0.3764, 0.3764]], "relaxed_in": "r²SCAN", "starting_structure": "a measured one from the Crystallography Open Database"}, "values": {"sites": {"Sb": {"isomer_shift_mm_per_s": -2.18, "quadrupole_coupling_mm_per_s": 1.15, "Vzz_1e21_V_per_m2": -2.62, "asymmetry": 0, "Vzz_axis": "along ⟨111⟩ (towards a neighbouring Sb)"}}}, "ground_state": {"method": "r²SCAN", "program": "dft", "energy_above_hull_meV_per_atom": 0, "magnetic_order": "none"}, "notes_on_the_results": {"notes": ["By Löwdin's projections, Sb's valence shell holds 1.83 s and 3.33 p electrons, of which the p orbital along the axis of Vzz holds 1.04 electrons, and the two across it 1.14 each on average. These counts move charge from anions to cations, so they compare only between sites with like neighbours, and to about 0.03 electron. In our tests an imbalance of under 0.2 electron followed the gradient poorly. In a few test crystals an s electron was worth about −19 mm/s of shift, and a p electron +1."]}, "run_times": {"this_property": ["r²SCAN single point with electric field gradients (12 atoms, 686 k-points): 10 s on 16 vCPUs (AMD EPYC).", "r²SCAN single point with electric field gradients (12 atoms, 432 k-points): 27 s on 4 vCPUs (AMD EPYC).", "r²SCAN single point (12 atoms, 432 k-points): 43 s on 4 vCPUs (AMD EPYC).", "Together these used 7.3 vCPU-minutes."]}}